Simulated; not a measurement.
{"formula": "RbSbSe2", "space_group": "P-1", "property": "spin–orbit splittings at the band edges", "method": {"name": "r²SCAN with spin–orbit coupling", "program": "dft", "known_error": "In our tests on 11 semiconductors with no atom heavier than tellurium, r²SCAN's split-off energies were typically 5% under the measured ones (in Carrier and Wei, arXiv:cond-mat/0403409), while its gaps are usually too narrow, and its spin splittings have had only one test against measurement (Sakano et al., arXiv:1205.3005)."}, "notes": ["The bands, and so the gap, were made self-consistent with spin–orbit coupling, with no atom moved.", "The crystal has an inversion, which with time reversal keeps every level twofold, so no band's spins are split.", "Coordinates of k are in the reciprocal axes of the conventional cell.", "The remaining notes are on the crystal's structure and ground state.", "The gap in r²SCAN+rVV10 is typically 20 to 30% too narrow, by our tests."], "values": {"r²SCAN_gap_without_the_coupling_eV": 1.76, "r²SCAN_gap_with_the_coupling_eV": 1.71, "valence_top_at": "near k = (−0.47, 0.01, 0.13)", "conduction_bottom_at": "near k = (0.21, −0.48, 0.29)", "valence_spin_splitting_meV": 0, "valence_spin_splitting_coefficient_α_eV_Å": 0, "conduction_spin_splitting_meV": 0, "conduction_spin_splitting_coefficient_α_eV_Å": 0}, "structure": {"cell": {"a": 6.632, "b": 6.69, "c": 12.632, "alpha": 101.14, "beta": 99.34, "gamma": 104.26}, "sites": [["Rb", "2i", 0.173, 0.4386, 0.348], ["Rb", "2i", 0.2152, 0.8919, 0.0784], ["Sb", "2i", 0.2787, 0.9845, 0.5845], ["Sb", "2i", 0.3003, 0.4121, 0.8478], ["Se", "2i", 0.2523, 0.0107, 0.818], ["Se", "2i", 0.2846, 0.3795, 0.6231], ["Se", "2i", 0.2979, 0.4218, 0.0925], ["Se", "2i", 0.3225, 0.9815, 0.3646]], "relaxed_in": "r²SCAN+rVV10", "starting_structure": "a calculated one from the Open Quantum Materials Database"}, "ground_state": {"method": "r²SCAN+rVV10", "program": "dft", "energy_above_hull_meV_per_atom": 0, "magnetic_order": "none"}, "notes_on_the_results": {"notes": ["Without the coupling, neither edge is a threefold level that lies clear of the other bands, so no split-off energy is given."]}, "run_times": {"this_property": ["r²SCAN single point (16 atoms, 24 k-points): 21 s on 4 vCPUs (Intel Xeon).", "r²SCAN single point (16 atoms, 84 k-points): 15 s on 16 vCPUs (Intel Xeon).", "r²SCAN single point with band energies, 3 runs (16 atoms, 24 k-points): from 25 s (bands at 105 k-points) to 55 s (bands at 110 k-points) on 16 vCPUs (Intel Xeon), summing to 1.9 min.", "r²SCAN+SOC single point with band energies (16 atoms, 24 k-points, with a search for the band edges over many further k-points): 46 s on 16 vCPUs (AMD EPYC).", "Together these used 47 vCPU-minutes."]}}